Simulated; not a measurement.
{"formula": "Sr2InRh3O8", "space_group": "R3m", "property": "lattice thermal conductivity", "of": {"temperature_K": 300}, "method": {"name": "the phonons' Boltzmann equation with three-phonon, four-phonon and isotope scattering, and wave-like tunnelling between branches, on forces from r²SCAN", "program": "The DFT code, phono3py 4.13 and FourPhonon 1.3, with our own scripts for the force constants", "known_error": "In our test of r²SCAN near 300 K on 44 crystals that are bonded in three dimensions, it lay typically 13% above single crystals' measured values and 50% above polycrystals', and one in ten was off by a factor of 2."}, "notes": ["The crystal is taken as perfectly ordered, and any mixing of its elements on one kind of site, as in a solid solution, would usually lower the conductivity, and greatly if their masses differ widely.", "The conductivity is a mean over directions, for the perfect lattice as it is at 0 K, whether or not that survives to this temperature.", "The force constants were fitted to the forces in 100 randomly displaced supercells, with Born charges found by perturbation theory with r²SCAN.", "The strongest bonds set the cubic forces' share, which says little of a loosely held atom.", "The carriers' medians are weighted by the heat that each mode carries, and that of the free path needn't be the product of the other two. These medians follow whichever modes still carry the heat, so more scattering can raise them.", "The carriers' speed along a direction is only its part that way, and the figures that name no direction are of the mean.", "Branches are counted from the lowest at each wavevector.", "The phonons' mesh has 729 wavevectors, and a listed mode's share of the heat is that of all its equivalent wavevectors together. The modes nearest Γ also stand for the longer waves that the mesh misses, so their shares, and those of the lowest frequencies, depend on the mesh.", "Tunnelling between branches is in the conductivity, and is left out of the shares of the heat and of the medians.", "An element's sites are numbered in the order in which the structure lists them.", "Wavevectors q are in the reciprocal axes of the conventional cell.", "The remaining notes are on the crystal's structure and ground state.", "The gap of an oxide of Zn, Cd, In or tetravalent Sn in r²SCAN is often half the real one."], "caution": "Some of these results are doubtful; see the notes after them.", "values": {"conductivity_W_per_m_K": 2.6, "conductivity_by_axis_W_per_m_K": {"a": 3.2, "b": 3.2, "c": 1.3}, "isotopically_pure_conductivity_W_per_m_K": 2.6, "conductivity_in_100_nm_grains_W_per_m_K": 2.3, "conductivity_by_axis_within_one_100_nm_grain_W_per_m_K": {"a": 2.9, "b": 2.9, "c": 1.1}, "frequency_below_which_heat_is_carried_in_100_nm_grains_cm-1": {"50%": 144, "90%": 264}, "percent_of_heat_by_the_lowest_three_branches_in_100_nm_grains": 42, "lattice_thermal_diffusivity_mm2_per_s": 1.1, "isochoric_heat_capacity_MJ_per_m3_K": 2.28, "heat_carriers": {"median_free_path_nm": 6.8, "median_speed_km_per_s": 2.8, "median_lifetime_ps": 2.5, "percent_of_heat_capacity_that_carries_half_the_heat": 2.6}, "heat_carriers_along_the_best_direction": {"median_speed_km_per_s": 2.1, "median_lifetime_ps": 2.2, "percent_of_heat_capacity_that_carries_half_the_heat": 1.8}, "heat_carriers_along_the_worst_direction": {"median_speed_km_per_s": 2.8, "median_lifetime_ps": 6.3, "percent_of_heat_capacity_that_carries_half_the_heat": 0.17}, "frequency_below_which_heat_is_carried_cm-1": {"50%": 99, "90%": 261}, "percent_of_heat_by_frequency_cm-1": {"0 to 50": 39, "50 to 100": 12, "100 to 150": 5, "150 to 200": 11, "200 to 250": 16, "250 to 300": 14, "over 300": 4}, "percent_of_heat_by_branch": {"1": 14, "2": 21, "3": 12, "4": 2, "5": 2, "6": 2, "7 to 42": 46}, "modes_that_carry_the_most_heat": [{"branch": 3, "at": "q = (1/9, 0, 0)", "equivalent_wavevectors": 6, "frequency_cm-1": 41, "speed_km_per_s": 5.8, "lifetime_ps": 8.1, "percent_of_heat": 4.1}, {"branch": 2, "at": "q = (1/9, 0, 1/3)", "equivalent_wavevectors": 6, "frequency_cm-1": 29, "speed_km_per_s": 3.2, "lifetime_ps": 29, "percent_of_heat": 3.7}, {"branch": 2, "at": "q = (1/9, 0, 0)", "equivalent_wavevectors": 6, "frequency_cm-1": 21, "speed_km_per_s": 3.0, "lifetime_ps": 25, "percent_of_heat": 3.3}, {"branch": 3, "at": "q = (0, 1/9, 1/3)", "equivalent_wavevectors": 6, "frequency_cm-1": 47, "speed_km_per_s": 5.0, "lifetime_ps": 5.9, "percent_of_heat": 1.9}, {"branch": 1, "at": "q = (2/9, 0, 1/3)", "equivalent_wavevectors": 6, "frequency_cm-1": 36, "speed_km_per_s": 3.7, "lifetime_ps": 12, "percent_of_heat": 1.5}, {"branch": 1, "at": "q = (1/9, 1/9, 1/3)", "equivalent_wavevectors": 12, "frequency_cm-1": 32, "speed_km_per_s": 3.0, "lifetime_ps": 8.2, "percent_of_heat": 1.4}, {"branch": 2, "at": "q = (0, 1/9, 2/3)", "equivalent_wavevectors": 6, "frequency_cm-1": 39, "speed_km_per_s": 4.5, "lifetime_ps": 6.9, "percent_of_heat": 1.4}, {"branch": 2, "at": "q = (1/9, 0, 2/3)", "equivalent_wavevectors": 6, "frequency_cm-1": 36, "speed_km_per_s": 4.8, "lifetime_ps": 5.2, "percent_of_heat": 1.3}], "heat_capacity_weighted_anharmonic_linewidth_percent_of_frequency": 3.1, "cubic_forces_at_classical_thermal_displacements_percent_of_harmonic": 15, "four_phonon_percent_of_heat_carrying_phonons_scattering": 5, "tunnelling_percent_of_conductivity": 13}, "structure": {"cell": {"a": 6.311, "c": 17.296}, "sites": [["Sr", "3a", 0, 0, 0], ["Sr", "3a", 0, 0, 0.3423], ["In", "3a", 0, 0, 0.5177], ["Rh", "9b", 0.1642, 0.8358, 0.8264], ["O", "3a", 0, 0, 0.2114], ["O", "3a", 0, 0, 0.7716], ["O", "9b", 0.1663, 0.8337, 0.1006], ["O", "9b", 0.1799, 0.8201, 0.559]], "relaxed_in": "r²SCAN", "starting_structure": "a calculated one from the Alexandria database"}, "ground_state": {"method": "r²SCAN", "program": "dft", "energy_above_hull_meV_per_atom": 92, "magnetic_order": "none"}, "notes_on_the_results": {"notes": ["The conductivity would be 6% higher without four-phonon scattering, and 5% lower in the relaxation-time approximation.", "Our own correction for the longest sound waves, which phono3py's mesh samples poorly, gives 7% of the conductivity.", "The grains' walls are taken to scatter every phonon. The conductivity in grains includes 0.35 W/(m K) of tunnelling, which was calculated again with the walls' scattering added to the modes' widths. The values by axis within one grain include tunnelling.", "Tunnelling isn't calculated again for the mean values without four-phonon scattering and with one isotope of each element, but is held at 0.35 W/(m K).", "By the fitted force constants, the lowest optical mode at Γ is 88 cm⁻¹, moving the atoms mostly perpendicular to c, with 77% of its kinetic energy on Sr (68% on Sr2) and 11% on Rh; and the lowest mode of the waves that double the cell, at q = (0, 0, 3/2), is 6 cm⁻¹, moving the atoms mostly perpendicular to c, with 43% of its kinetic energy on Rh, 32% on Sr (28% on Sr2) and 18% on O. Under 40 cm⁻¹ the fit can be off by tens of cm⁻¹, and can hide a weak instability. A mode can be low because its atoms are heavy, so these shares needn't show which atom is held most loosely.", "In its harmonic spectrum, by frozen waves, a mode at Γ or on the zone's boundary is too soft, beside the calculation's noise, to be sure of its frequency or that it's real."]}, "run_times": {"this_property": ["Drawing of randomly displaced supercells: 2 s on 4 vCPUs (AMD EPYC).", "r²SCAN single point, 102 runs: from 5 s (42 atoms, 12 k-points) to 36 s (70 atoms, 18 k-points) on 16 vCPUs, summing to 27 min.", "r²SCAN single point, 2 runs (42 atoms, 9 k-points): 29 to 32 s each on 4 vCPUs (Intel Xeon).", "r²SCAN DFPT permittivity and Born charges with their ground state (14 atoms, 108 k-points, further k-points of its own for the field's response): 38 s on 16 vCPUs (Intel Xeon).", "phono3py and FourPhonon, phonon Boltzmann transport with three-phonon scattering and randomly sampled four-phonon processes, after a fit of force constants to given forces (14 atoms, 729 three-phonon q-points): 4.9 min on 16 vCPUs (Intel Xeon).", "Together these used 8.8 vCPU-hours."]}}